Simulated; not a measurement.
{"formula": "C14H9F3N3", "space_group": "P-1", "property": "effective masses", "method": {"name": "r²SCAN+rVV10 without spin–orbit coupling or phonons, as the bare bands' conductivity masses, averaged over each edge's carriers at 300 K", "program": "The DFT code and BoltzTraP2 26.3.1"}, "notes": ["A carrier's mass is the harmonic mean over directions.", "The distance to the next band is the least at one k-point, among the states within 0.1 eV of the edge.", "The moments are held in their order, which a real crystal may have lost at 300 K. Another order, even of nearly the same energy, can halve or double a heavy mass.", "Values are capped at 50 mₑ. A heavier mass is only rough, and the interpolation's noise can make it far too light.", "The remaining notes are on the crystal's structure and ground state.", "r²SCAN+rVV10 can choose the wrong magnetic order, or give one to a crystal that really has none."], "caution": "Some of these results are doubtful; see the notes after them.", "values": {"electron_mass_mₑ": "over 50", "electron_masses_by_direction_mₑ": {"at 7° from a": "over 50", "at 5° from b": "over 50", "at 3° from the normal to the ab plane": "over 50"}, "electron_density_of_states_mass_mₑ": 16, "effective_density_of_conduction_states_at_300_K_per_cm3": 1.6e+21, "distance_to_the_next_conduction_band_of_its_spin_eV": 0.0, "hole_mass_mₑ": "over 50", "hole_masses_by_direction_mₑ": {"at 17° from b": "over 50", "at 20° from a": "over 50", "at 5° from the normal to the ab plane": "over 50"}, "hole_density_of_states_mass_mₑ": 12, "effective_density_of_valence_states_at_300_K_per_cm3": 1.1e+21, "distance_to_the_next_valence_band_of_its_spin_eV": 0.02}, "structure": {"cell": {"a": 8.222, "b": 8.344, "c": 9.46, "alpha": 81.01, "beta": 66.12, "gamma": 86.6}, "sites": [["C", "2i", -0.0033, 0.2483, 0.4443], ["C", "2i", 0.0349, 0.5158, 0.7257], ["C", "2i", 0.0929, 0.6099, 0.5791], ["C", "2i", 0.1131, 0.4376, 0.1511], ["C", "2i", 0.1385, 0.8337, 0.9521], ["C", "2i", 0.1459, 0.2007, 0.3225], ["C", "2i", 0.1727, 0.8568, 0.079], ["C", "2i", 0.2033, 0.2972, 0.1767], ["C", "2i", 0.2736, 0.7804, 0.8222], ["C", "2i", 0.3418, 0.8268, 0.0789], ["C", "2i", 0.4371, 0.2014, 0.6522], ["C", "2i", 0.4432, 0.7505, 0.8178], ["C", "2i", 0.4684, 0.2, 0.8], ["C", "2i", 0.479, 0.7753, 0.945], ["H", "2i", 0.0058, 0.8535, 0.9554], ["H", "2i", 0.0523, 0.826, 0.4421], ["H", "2i", 0.1046, 0.4061, 0.7454], ["H", "2i", 0.0694, 0.8956, 0.1822], ["H", "2i", 0.1595, 0.5086, 0.0359], ["H", "2i", 0.2083, 0.5735, 0.483], ["H", "2i", 0.2162, 0.0897, 0.3381], ["H", "2i", 0.2463, 0.7616, 0.7234], ["H", "2i", 0.4537, 0.2916, 0.2833], ["N", "2i", 0.3295, 0.2477, 0.9168], ["N", "2i", 0.355, 0.251, 0.0494], ["N", "2i", 0.371, 0.843, 0.2089], ["F", "2i", 0.2755, 0.1448, 0.6807], ["F", "2i", 0.4478, 0.3544, 0.5762], ["F", "2i", 0.4413, 0.8864, 0.4461]], "relaxed_in": "r²SCAN+rVV10", "starting_structure": "a measured one from the Crystallography Open Database"}, "ground_state": {"method": "r²SCAN+rVV10", "program": "dft", "energy_above_hull_meV_per_atom": 354, "magnetic_order": "antiferromagnetic", "kind_of_order_is_decided_in_this_method": false}, "notes_on_the_results": {"notes": ["Electrons: 69 mₑ at 7° from a, 120 at 5° from b and 1100 at 3° from the normal to the ab plane, with a harmonic mean of 130. Their density-of-states mass, with all bands and valleys, is 16.0 mₑ. At the edge's own wavevector, the next band of its spin lies 0.05 eV higher. Among the states within 0.1 eV of the edge, that vertical distance falls to zero.", "Holes: 55 mₑ at 17° from b, 57 at 20° from a and 630 at 5° from the normal to the ab plane, with a harmonic mean of 80. Their density-of-states mass, with all bands and valleys, is 12.3 mₑ. At the edge's own wavevector, the next band of its spin lies 0.08 eV lower. Among the states within 0.1 eV of the edge, that vertical distance falls to about 0.02 eV.", "The gap of these bands, 0.87 eV, is well under HSE06's, 1.61, so their edges may be other states than the real ones, or have other shapes.", "The magnetic cell is twice as large as the crystal's primitive cell. That folds the bands, so the next band can be the same one, brought from another wavevector.", "The interpolation failed our checks on a uniform k-mesh of 48 points, so these masses are from one of 140, with any finer points near the band edges.", "The remaining notes are on the crystal's structure and ground state.", "The magnetic order is undecided, since the lowest states are too close to rank with confidence.", "The gap depends on the order: in r²SCAN+rVV10 and on the same k-points, another state, with a net moment of 1.0 μB per formula unit, has a gap that is 0.08 eV narrower.", "Where a spin is spread over several atoms, as here, the gap in r²SCAN+rVV10 was typically about half of HSE06's in our tests."], "on_the_method": {"known_error": "We have no test on magnets or on crystals of molecules or on bands as narrow as its electrons' and holes', whose masses depend strongly on the functional, and whose real carriers often hop as small polarons."}}, "run_times": {"this_property": ["r²SCAN+rVV10 single point with band energies, 9 runs (116 atoms, 48 k-points, spin-polarised): from 61 s (bands at 26 k-points) to 6.0 min (bands at 320 k-points) on 16 vCPUs, summing to 30 min.", "BoltzTraP2, band interpolation and Boltzmann transport, 2 runs (116 atoms, 8 bands): 2 s (26 irreducible k-points) and 2 s (71 irreducible k-points) on 4 vCPUs (AMD EPYC).", "Together these used 8.0 vCPU-hours."]}}